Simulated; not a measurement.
{"formula": "Si3N4", "crystal": "β-Si3N4", "space_group": "P6_3/m", "property": "how much a point defect lowers the lattice thermal conductivity", "of": {"defect": "C on Si's site", "site": "6h (0.1754, 0.406, 0.25)", "charge": -2, "unpaired_electrons": 0, "guest's_distance_from_that_site_in_r²SCAN_Å": 0.9, "masses_amu": {"C": 12.0, "Si": 28.1}, "1e20_per_cm3_as_percent_of_the_atoms": 0.1}, "series": ["Defects on Si's site in β-Si3N4, at a charge of −2, as scatterers of heat", "C on Si's site in β-Si3N4, at each charge, as a scatterer of heat", "C on Si's site in different crystals, at a charge of −2, as a scatterer of heat"], "method": {"programs": "VASP 6.6.1 for the forces, phono3py 4.13 for three-phonon scattering and the Boltzmann equation, FourPhonon 1.3 for four-phonon scattering, and our own scripts for the sum over the three lowest branches, isotope scattering (by Tamura's formula), relaxations, force constants and T-matrix", "steps": ["The defect's spin and starting structure were taken from a separate search of ours in VASP, among several structures.", "It was relaxed in r²SCAN in supercells of 84 and 210 sites, and from r²SCAN's structure in HSE06 and in PBEsol in 84, each at that method's own lattice constants, in a uniform background charge. Its distances and stretching constants are given for the large supercell in r²SCAN, and for the small one in the other two.", "In each of those, force constants were calculated for the guest and its first neighbours, and for any far-moved or spin-bearing atoms and their neighbours, by moves of ±0.02 Å, with symmetry used for equivalent atoms. In r²SCAN's small supercell that was done for the nearest 19 atoms, out to about the second neighbours, and every method takes the outer ones' part from there. HSE06 and PBEsol take the change from the small supercell to the large one from r²SCAN. Further out, to about 9 Å, the change in the force constants comes from the defect's strain and the pure crystal's third-order constants.", "Each phonon's rate of scattering is the T-matrix's, which holds to all orders for one defect in an endless crystal (after Mingo and others, 2010). It's averaged over the defect's orientations, multiplied by the concentration, and added to the phonon's other rates. A rate that is given for a frequency is a weighted mean over the phonons within about 12% of it, each scaled to it as the fourth power (or within about 20% and as the square, for the pure crystal's). So near a sharp resonance it can be far from the rate at that very frequency. Mass and bonds interfere, so their separate parts don't add up to the whole. A resonance here is a frequency at which one scattering channel's phase shift rises through an odd multiple of π/2, where that channel scatters as strongly as it can. It may be sharp or very broad, and is counted only if the shift goes on by at least 0.1π before it falls back. The shifts are found with the crystal's spectrum smoothed over about 0.2% of its highest frequency, so a resonance that needs a sharper feature of that spectrum, such as a flat band's edge, isn't counted. In 200 tests on coarser grids of frequencies and wavevectors, 96% gave the same result within 3%. In the others the lowest resonance moved by up to 60%, or was found on only one grid.", "The pure crystal was relaxed in each method, at 0 K and with no thermal expansion. HSE06's was relaxed in r²SCAN with the hybrid's change in the forces and stress added, as found in a supercell of 84 atoms.", "Its harmonic force constants come from moving each atom by ±0.02 Å, in r²SCAN in a supercell of 210 atoms. HSE06's and PBEsol's are those, plus the method's own difference from r²SCAN in 84 atoms. Each supercell has one k-point, away from Γ, and a cutoff of 420 eV. The dipoles' long-range part has VASP's Born charges in PBEsol, and the electronic permittivity in r²SCAN from our DFT code. It's multiplied by 1.01 in HSE06 and 0.93 in PBEsol, as fitted to their distant force constants.", "Its third- and fourth-order constants were fitted to the forces in small, randomly shaken supercells, in r²SCAN and in PBEsol. HSE06 has no fit of its own. It takes r²SCAN's, with the third order multiplied by 1.01, the ratio of the two methods' cubic forces in one shaken supercell.", "The conductivity is the lattice's alone, with three-phonon, four-phonon and natural isotope scattering, and is a mean over directions unless one is named. Relaxation times were summed over a mesh of 1,701 wavevectors, except in the three lowest branches, which our own script summed over 6,000 distinct ones that crowd towards Γ. There the three- and four-phonon rates are interpolated, with the three-phonon ones near Γ calculated on meshes two and four times as fine. For longer waves than were calculated, both are taken to fall as the square of the frequency. What the full solution of the Boltzmann equation adds to the relaxation times' result was taken from a mesh of 275 wavevectors, and the tunnelling between branches was added."], "known_error": "This method missed our pass mark against measurements at 300 K. For 11 impurities that give few free carriers, r²SCAN's added thermal resistivity is typically off by a factor of 1.6, either way, where the mark was 1.5. The worst three are off by 2.5 to 3, and the conductivity itself typically by 22%. Of 21 pairs of their samples that differ clearly, 15 are in the right order. A twelfth impurity gave no result. It's much worse for dopants that give free carriers. For five in Si, 3C-SiC and GaN, the measured added resistivity is typically four times r²SCAN's, and can be far more, probably because the carriers' own scattering is left out. So these values aren't those of a crystal with that many free carriers. The change in the force constants is cut off beyond the nearest atoms, in every method alike. Against r²SCAN's own forces for a frozen sound wave, on ten dopants, that put the bonds' part of the scattering off by about 10% in the middle of the acoustic band, and by a typical factor of 1.5 (2.7 at worst) at the lowest frequencies tested, either way. Against published calculations of 12 defects, r²SCAN's added resistivity is within 40% for nine. For three shallow dopants it's about two to four times smaller than theirs, which we haven't explained."}, "results": {"r²SCAN": {"mean_conductivity_at_300_K_without_free_carriers_W_per_m_K": {"pure": 208, "1e17 per cm³": 208, "1e18 per cm³": 205, "1e19 per cm³": 186, "1e20 per cm³": 117, "1e21 per cm³": 51.4}, "defects_per_cm3_that_lower_it_by": {"a tenth": 9.1e+18, "half": 1.5e+20}, "with_1e20_defects_per_cm3": {"fall_at_300_K_percent": 44, "added_thermal_resistivity_at_300_K_m_K_per_kW": 3.7, "conductivity_at_300_K_with_part_of_the_scattering_W_per_m_K": {"the change of mass alone": 187, "the change of the bonds alone": 114}, "other_conductivities_W_per_m_K": {"across c, at 300 K": {"pure": 143, "with_defects": 92.5}, "along c, at 300 K": {"pure": 337, "with_defects": 167}, "at 200 K": {"pure": 395, "with_defects": 182}, "at 400 K": {"pure": 137, "with_defects": 87.8}, "at 600 K": {"pure": 80.8, "with_defects": 59.5}, "with boundaries that limit free paths to 20 nm, at 300 K": {"pure": 25.1, "with_defects": 18.1}, "with boundaries that limit free paths to 100 nm, at 300 K": {"pure": 66.8, "with_defects": 36.9}, "with boundaries that limit free paths to 1000 nm, at 300 K": {"pure": 143, "with_defects": 71.3}}, "below_which_half_of_the_heat_is_carried_by_relaxation_times_at_300_K": {"frequency_THz": {"pure": 5.0}, "free_path_nm": {"pure": 260}}, "mean_scattering_rates_of_phonons_at_300_K_per_ns": {"2 THz": {"by_the_defects": 0.45, "by_their_mass_alone": 0.04, "by_their_bonds_alone": 0.44, "in_the_pure_crystal": 5.8}, "3 THz": {"by_the_defects": 3.6, "by_their_mass_alone": 0.26, "by_their_bonds_alone": 4.0, "in_the_pure_crystal": 13}, "4 THz": {"by_the_defects": 7.6, "by_their_mass_alone": 0.63, "by_their_bonds_alone": 8.4, "in_the_pure_crystal": 17}, "6 THz": {"by_the_defects": 94, "by_their_mass_alone": 3.4, "by_their_bonds_alone": 100, "in_the_pure_crystal": 37}, "8 THz": {"by_the_defects": 120, "by_their_mass_alone": 11, "by_their_bonds_alone": 130, "in_the_pure_crystal": 52}, "12 THz": {"by_the_defects": 140, "by_their_mass_alone": 20, "by_their_bonds_alone": 140, "in_the_pure_crystal": 86}}}, "lowest_resonance": {"frequency_THz": 6.5}, "the_guest's_neighbours": [{"to": "2 N", "distance_Å": 1.51, "stretching_constant_eV_per_Å2": 9.5}, {"to": "1 N", "distance_Å": 1.53, "stretching_constant_eV_per_Å2": 6.1}, {"to": "1 Si", "distance_Å": 1.94, "stretching_constant_eV_per_Å2": 9.7}, {"to": "1 N", "distance_Å": 2.83, "stretching_constant_eV_per_Å2": 0.0}], "Si's_neighbours_in_the_pure_crystal": [{"to": "4 N", "distance_Å": 1.73, "stretching_constant_eV_per_Å2": 15.8}], "principal_stiffnesses_against_moving_that_atom_alone_eV_per_Å2": {"C": [21.3, 23.6, 31.6], "Si in the pure crystal": [33.6, 36.5, 38.8]}}, "HSE06": {"mean_conductivity_at_300_K_without_free_carriers_W_per_m_K": {"pure": 207, "1e17 per cm³": 207, "1e18 per cm³": 205, "1e19 per cm³": 184, "1e20 per cm³": 116, "1e21 per cm³": 50.8}, "defects_per_cm3_that_lower_it_by": {"a tenth": 8.9e+18, "half": 1.4e+20}, "with_1e20_defects_per_cm3": {"fall_at_300_K_percent": 44, "added_thermal_resistivity_at_300_K_m_K_per_kW": 3.8, "conductivity_at_300_K_with_part_of_the_scattering_W_per_m_K": {"the change of mass alone": 186, "the change of the bonds alone": 114}, "other_conductivities_W_per_m_K": {"across c, at 300 K": {"pure": 143, "with_defects": 91.5}, "along c, at 300 K": {"pure": 336, "with_defects": 165}, "at 200 K": {"pure": 391, "with_defects": 179}, "at 400 K": {"pure": 137, "with_defects": 87.2}, "at 600 K": {"pure": 81.0, "with_defects": 59.4}, "with boundaries that limit free paths to 20 nm, at 300 K": {"pure": 25.3, "with_defects": 18.2}, "with boundaries that limit free paths to 100 nm, at 300 K": {"pure": 67.2, "with_defects": 37.0}, "with boundaries that limit free paths to 1000 nm, at 300 K": {"pure": 143, "with_defects": 70.9}}, "below_which_half_of_the_heat_is_carried_by_relaxation_times_at_300_K": {"frequency_THz": {"pure": 5.0}, "free_path_nm": {"pure": 260}}, "mean_scattering_rates_of_phonons_at_300_K_per_ns": {"2 THz": {"by_the_defects": 0.45, "by_their_mass_alone": 0.04, "by_their_bonds_alone": 0.43, "in_the_pure_crystal": 6.0}, "3 THz": {"by_the_defects": 3.4, "by_their_mass_alone": 0.26, "by_their_bonds_alone": 3.8, "in_the_pure_crystal": 13}, "4 THz": {"by_the_defects": 7.7, "by_their_mass_alone": 0.63, "by_their_bonds_alone": 8.4, "in_the_pure_crystal": 17}, "6 THz": {"by_the_defects": 100, "by_their_mass_alone": 3.4, "by_their_bonds_alone": 110, "in_the_pure_crystal": 37}, "8 THz": {"by_the_defects": 120, "by_their_mass_alone": 11, "by_their_bonds_alone": 130, "in_the_pure_crystal": 53}, "12 THz": {"by_the_defects": 130, "by_their_mass_alone": 20, "by_their_bonds_alone": 130, "in_the_pure_crystal": 86}}}, "lowest_resonance": {"frequency_THz": 6.2}, "the_guest's_neighbours": [{"to": "2 N", "distance_Å": 1.5, "stretching_constant_eV_per_Å2": 10.9}, {"to": "1 N", "distance_Å": 1.52, "stretching_constant_eV_per_Å2": 8.1}, {"to": "1 Si", "distance_Å": 1.95, "stretching_constant_eV_per_Å2": 9.4}, {"to": "1 N", "distance_Å": 2.82, "stretching_constant_eV_per_Å2": 0.0}], "Si's_neighbours_in_the_pure_crystal": [{"to": "4 N", "distance_Å": 1.73, "stretching_constant_eV_per_Å2": 16.1}], "principal_stiffnesses_against_moving_that_atom_alone_eV_per_Å2": {"C": [22.5, 27.0, 34.1], "Si in the pure crystal": [33.9, 37.0, 39.3]}}, "PBEsol": {"mean_conductivity_at_300_K_without_free_carriers_W_per_m_K": {"pure": 165, "1e17 per cm³": 165, "1e18 per cm³": 163, "1e19 per cm³": 148, "1e20 per cm³": 93.7, "1e21 per cm³": 40.7}, "defects_per_cm3_that_lower_it_by": {"a tenth": 9.7e+18, "half": 1.5e+20}, "with_1e20_defects_per_cm3": {"fall_at_300_K_percent": 43, "added_thermal_resistivity_at_300_K_m_K_per_kW": 4.6, "conductivity_at_300_K_with_part_of_the_scattering_W_per_m_K": {"the change of mass alone": 150, "the change of the bonds alone": 91.8}, "other_conductivities_W_per_m_K": {"across c, at 300 K": {"pure": 113, "with_defects": 73.2}, "along c, at 300 K": {"pure": 267, "with_defects": 135}, "at 200 K": {"pure": 306, "with_defects": 141}, "at 400 K": {"pure": 110, "with_defects": 71.2}, "at 600 K": {"pure": 65.5, "with_defects": 48.7}, "with boundaries that limit free paths to 20 nm, at 300 K": {"pure": 23.3, "with_defects": 16.9}, "with boundaries that limit free paths to 100 nm, at 300 K": {"pure": 59.0, "with_defects": 33.4}, "with boundaries that limit free paths to 1000 nm, at 300 K": {"pure": 118, "with_defects": 60.8}}, "below_which_half_of_the_heat_is_carried_by_relaxation_times_at_300_K": {"frequency_THz": {"pure": 4.9}, "free_path_nm": {"pure": 210}}, "mean_scattering_rates_of_phonons_at_300_K_per_ns": {"2 THz": {"by_the_defects": 0.63, "by_their_mass_alone": 0.049, "by_their_bonds_alone": 0.63, "in_the_pure_crystal": 7.8}, "3 THz": {"by_the_defects": 4.6, "by_their_mass_alone": 0.29, "by_their_bonds_alone": 5.1, "in_the_pure_crystal": 17}, "4 THz": {"by_the_defects": 9.9, "by_their_mass_alone": 0.67, "by_their_bonds_alone": 11, "in_the_pure_crystal": 21}, "6 THz": {"by_the_defects": 100, "by_their_mass_alone": 4.1, "by_their_bonds_alone": 110, "in_the_pure_crystal": 45}, "8 THz": {"by_the_defects": 130, "by_their_mass_alone": 14, "by_their_bonds_alone": 140, "in_the_pure_crystal": 66}, "12 THz": {"by_the_defects": 140, "by_their_mass_alone": 23, "by_their_bonds_alone": 130, "in_the_pure_crystal": 110}}}, "lowest_resonance": {"frequency_THz": 5.1}, "the_guest's_neighbours": [{"to": "1 N", "distance_Å": 1.5, "stretching_constant_eV_per_Å2": 10.7}, {"to": "1 N", "distance_Å": 1.5, "stretching_constant_eV_per_Å2": 10.1}, {"to": "1 N", "distance_Å": 1.51, "stretching_constant_eV_per_Å2": 7.9}, {"to": "1 Si", "distance_Å": 1.97, "stretching_constant_eV_per_Å2": 7.9}, {"to": "1 N", "distance_Å": 2.8, "stretching_constant_eV_per_Å2": -0.1}], "Si's_neighbours_in_the_pure_crystal": [{"to": "4 N", "distance_Å": 1.74, "stretching_constant_eV_per_Å2": 15.6}], "principal_stiffnesses_against_moving_that_atom_alone_eV_per_Å2": {"C": [19.5, 25.8, 31.5], "Si in the pure crystal": [31.8, 35.1, 37.2]}}}, "agreement": "At 300 K, 1e20 of these defects per cm³ lower the mean conductivity by 44% in r²SCAN, 44% in HSE06 and 43% in PBEsol. So the methods roughly agree on the added resistivity, whose largest value is 1.24 times the smallest. Beside that of the Si that it replaces, the guest's mean stiffness is 30% lower in r²SCAN, 24% lower in HSE06 and 26% lower in PBEsol. In every method the change of the bonds alone scatters more than that of mass. The lowest resonance is at 6.5 THz in r²SCAN, 6.2 THz in HSE06 and 5.1 THz in PBEsol.", "structure": {"host": {"cell_in_Å": {"r²SCAN": {"a": 7.605, "c": 2.906}, "HSE06": {"a": 7.598, "c": 2.902}, "PBEsol": {"a": 7.626, "c": 2.911}}, "sites_in_r²SCAN": [["Si", "6h", 0.1754, 0.406, 0.25], ["N", "2c", 0.3333, 0.6667, 0.25], ["N", "6h", 0.3303, 0.299, 0.25]], "starting_structure": "a measured one from the Crystallography Open Database"}, "the_guest's_place_in_r²SCAN_as_fractions_of_the_cell": [0.247, 0.442, 0.984], "nearby_atoms_in_r²SCAN_in_Å_from_the_guest_with_x_along_a_and_y_in_the_plane_of_a_and_b": [["C", 0.0, 0.0, 0.0], ["N", -0.16, 1.35, 0.65], ["N", -1.22, -0.67, -0.58], ["N", 1.09, -0.86, 0.66], ["Si", -0.26, -0.16, -1.92], ["Si", 2.02, -1.37, -0.71], ["Si", 1.39, 2.13, 0.74], ["N", 1.25, -0.98, -2.19], ["N", -0.17, 1.56, -2.22], ["N", -1.36, -0.71, 2.38], ["Si", -1.54, 2.4, 0.74], ["N", 2.27, 1.74, -0.71], ["Si", -2.57, -1.71, -0.56], ["Si", 1.86, -1.33, 2.16], ["Si", 1.41, 2.19, -2.15]]}, "notes": {"on all the methods": ["These values are for this defect alone, spread at random, with no clusters or precipitates. The higher concentrations may be far more than the crystal can dissolve.", "A charged defect comes with free carriers or with other defects that balance its charge, and their own scattering is left out, as is any heat that carriers conduct. For a shallow dopant, the free carriers can scatter more than the dopant does.", "The charge's pull on the ions is included only within the supercell. In 16 tests in r²SCAN, carrying it on to 11 Å by Coulomb's law typically raised the added resistivity by about 10% (from −4 to +21%), so it's probably a little low here, unless other charges screen that pull. The rates at the lowest frequencies typically rose by half, and at most nearly threefold, while some others fell. In 56 more tests it moved the lowest resonance by over 10% in about a tenth, and at most by a factor of two.", "In r²SCAN the guest has moved 0.9 Å off the site of the Si that it replaces, so it isn't a plain substitution.", "Spin–orbit coupling is left out.", "In r²SCAN, the added resistivity at 1e20 per cm³ changes by 0.96% without the finest mesh of wavevectors, by relaxation times, and by 2.4% if the second neighbours' own force constants come from the strain alone.", "Our conductivity of pure β-Si3N4 is about twice the measured one in r²SCAN and HSE06, and 1.5 times in PBEsol. Li and others (1999) found 69 W/(m K) across c and 180 along it, in single grains of a ceramic, and Tatsumi, Togo and Tanaka (arXiv:1612.08480), who quote that, calculated nearly the same. We haven't explained the gap, though fresh force constants in PBEsol gave our own value again within 5%. So our conductivities, and the shares by which defects lower them, may be much too high.", "The pure crystal's own force constants and scattering rates were calculated once beforehand, in 600 core-hours, which the runs below leave out.", "VASP prints its BRMIX warning once in a charged cell's first, rough run, since that starts from neutral atoms' density. That one is harmless."]}, "run_times": ["r²SCAN relaxation in VASP (84 atoms): 1,023 s on 16 vCPUs (AMD EPYC).", "r²SCAN force constants in VASP, 3 runs (84 atoms): 1,024 to 1,578 s each on 16 vCPUs (AMD EPYC, Intel Xeon).", "the change in the force constants, and the supercell's stability, 4 runs: 2 s each on 4 vCPUs (AMD EPYC, Intel Xeon).", "r²SCAN relaxation in VASP (210 atoms): 749 s on 32 vCPUs (Intel Xeon).", "r²SCAN force constants in VASP, 6 runs (210 atoms): 1,002 to 2,007 s each on 32 vCPUs (AMD EPYC, Intel Xeon).", "the T-matrix, and the Boltzmann equation in phono3py, 3 runs: 198 to 306 s each on 16 vCPUs (AMD EPYC, Intel Xeon).", "the scattering's phase shifts, for any resonances, 3 runs: 62 to 89 s each on 16 vCPUs (AMD EPYC).", "HSE06 relaxation in VASP (84 atoms): 501 s on 16 vCPUs (AMD EPYC).", "HSE06 force constants in VASP, 3 runs (84 atoms): 1,449 to 1,959 s each on 16 vCPUs (AMD EPYC, Intel Xeon).", "PBEsol relaxation in VASP (84 atoms): 123 s on 16 vCPUs (Intel Xeon).", "PBEsol force constants in VASP (84 atoms): 835 s on 16 vCPUs (Intel Xeon)."]}